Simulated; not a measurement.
{"formula": "Y2Mg3In3", "space_group": "Pmmm", "property": "optical response and colour of a metal", "method": {"name": "r²SCAN", "program": "dft", "known_error": "In our tests on 21 metals, its reflectance near 633 nm missed the measured one by 4 percentage points in the median, but by 19 to 28 in copper, TiN and AuAl₂, and in an earlier test by 38 in VN."}, "notes": ["The spectrum is that of independent particles, without local fields or spin–orbit coupling. The free electrons' damping isn't calculated, but taken as 0.1 eV. The transitions between bands are smeared by 0.1 eV, and their lifetimes, which would smooth peaks and dips, are left out.", "A reflectance is a flat surface's at normal incidence, and the colour is that of its mirror reflection in daylight. They and ε are means over polarisations. The film is free-standing and has that mean ε, and the sunlight is AM1.5G. The sphere is far smaller than the wavelength, and a value for a range is a mean over photon energy.", "The lowest plasmon is taken as the first energy at which ε₁ rises through zero with an ε₂ under 2, or under 5 if that zero is sharp. The strongest peak of energy loss can lie far higher. Over 8 eV ε₁ often grazes zero, so the plasmon can be many eV wide, and another zero could have counted. Its energy hasn't been tested against measurement."], "values": {"unscreened_plasma_energy_of_free_electrons_eV": 4.4, "least_unscreened_plasma_energy_over_polarisations_eV": 4.3, "polarisation_of_plasmon_and_onset": "none, as they are those of the mean ε", "lowest_plasmon_eV": 12.14, "interband_onset_eV": null, "reflectance_percent": {"450 nm": 59, "550 nm": 62, "633 nm": 60, "650 nm": 60}, "permittivity_at_633_nm": {"ε1": -3.1, "ε2": 25}, "interband_ε2": {"0.5 eV": 44, "0.75 eV": 31, "1 eV": 24, "1.25 eV": 25, "1.5 eV": 26, "2 eV": 24, "3 eV": 11, "5 eV": 6.9}, "plasmonic_quality_−ε1/ε2_at_633_nm": 0.12, "colour_CIELAB": {"L*": 82, "a*": -2, "b*": 2, "C*": 3}, "sunlight_absorbed_by_an_opaque_piece_percent": 39, "daylight_through_a_10_nm_film_percent": 20, "width_of_hyperbolic_range_eV": 0.0, "absorption_of_a_small_sphere_in_water_um2_per_um3": {"400 to 700 nm": 16, "700 to 1350 nm": 5.3}, "mean_interband_ε2_from_800_to_2500_nm": 28}, "structure": {"cell": {"a": 4.59, "b": 4.679, "c": 8.991}, "sites": [["Y", "2q", 0, 0, 0.2531], ["Mg", "1e", 0, 0.5, 0], ["Mg", "2t", 0.5, 0.5, 0.2494], ["In", "1b", 0.5, 0, 0], ["In", "1d", 0.5, 0, 0.5], ["In", "1g", 0, 0.5, 0.5]], "relaxed_in": "r²SCAN", "starting_structure": "a calculated one from the Alexandria database"}, "ground_state": {"method": "r²SCAN", "program": "dft", "energy_above_hull_meV_per_atom": 24, "magnetic_order": "none"}, "notes_on_the_results": {"notes": ["The free electrons' plasma energy is 4.40 eV (4.5 along a, 4.4 along b and 4.3 along c). The mean ε₁ first rises through zero at 1.16 eV, but with an ε₂ of 26 that is too damped to count as a plasmon. The lowest zero that is sharp, or has little loss, is the plasmon at 12.14 eV.", "The mean ε₂ of the transitions between bands is already over 1 at 0.3 eV, the lowest energy that is looked at, so no onset is given. A clear window, in which it stays under 1 just above the plasmon, is looked for only where the plasmon lies under 5 eV.", "At 633 nm, by axis, ε is −5.7 + 24i along a, 3.4 + 29i along b and −6.9 + 21i along c. Depending on the polarisation, it reflects 61% along a, 58% along b and 61% along c, a contrast of 4 points by the unrounded values.", "The absorption of a small sphere of it in water has no strong, clear peak between 0.5 and 5 eV, but rises to 74 μm² per μm³ by 5 eV. The sphere's plasmon needs ε₁ near −3.5 and a small ε₂.", "From 1.02 eV to 2.04 eV, ε₁ is negative for one polarisation and positive for another. But to count as hyperbolic it has to be larger in size than ε₂ in both, and no such range is 0.05 eV wide. Within that stretch it comes nearest at 1.16 eV, where ε is 2.9 + 26i along a, 6.3 + 23i along b and −9.2 + 27i along c."]}, "run_times": {"this_property": ["r²SCAN single point with independent-particle optics (8 atoms, 320 k-points, 160-point k-mesh for the optics, 113 bands, k·p interpolation between the k-points): 85 s on 4 vCPUs (AMD EPYC)."]}}